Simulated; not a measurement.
{"formula": "Ba3As2P", "space_group": "P-62m", "property": "band gap", "method": {"name": "HSE06, without phonons or spin–orbit coupling, but for the values that name the coupling", "program": "dft"}, "notes": ["In our tests on 16 gaps under 4 eV, HSE06 with the coupling was 0.2 eV narrower than measured on average, and it can be 1 eV narrower in an ionic crystal."], "values": {"band_gap_eV": 0.99, "gap_type": "indirect", "valence_top_at": "Γ", "conduction_bottom_at": "A", "least_direct_gap_eV": 1.13, "least_direct_gap_at": "A", "band_gap_with_spin_orbit_eV": 0.93}, "structure": {"cell": {"a": 8.61, "c": 6.492}, "sites": [["Ba", "3f", 0.2983, 0, 0], ["Ba", "3g", 0.6453, 0, 0.5], ["As", "4h", "1/3", "2/3", 0.1951], ["P", "2e", 0, 0, 0.3267]], "relaxed_in": "r²SCAN+rVV10", "starting_structure": "a calculated one from the Open Quantum Materials Database"}, "ground_state": {"method": "r²SCAN+rVV10", "program": "dft", "energy_above_hull_meV_per_atom": 9, "band_gap_eV": 0.61, "magnetic_order": "none"}, "notes_on_the_results": {"notes": ["The gap with spin–orbit coupling is HSE06's, less the 0.06 eV that the coupling takes from the gap in r²SCAN on this structure."], "on_the_method": {"known_error": "In our tests on 27 semiconductors to which it gave under 1 eV, HSE06 missed the measured gap by 0.2 eV on average."}}, "run_times": {"this_property": ["HSE06 single point with band energies (12 atoms, 80 k-points, bands at 4 k-points): 64 s on 16 vCPUs (AMD EPYC).", "r²SCAN single point, 2 runs (12 atoms): 19 s (36 k-points) and 37 s (150 k-points) on 4 vCPUs (AMD EPYC).", "r²SCAN single point with band energies (12 atoms, 80 k-points, bands at 64 k-points): 19 s on 16 vCPUs (AMD EPYC).", "r²SCAN single point with band energies, 2 runs (12 atoms, 80 k-points): 16 s (bands at 6 k-points) and 18 s (bands at 13 k-points) on 4 vCPUs (AMD EPYC).", "r²SCAN+SOC single point with band energies (12 atoms, 80 k-points, with a search for the band edges over many further k-points): 70 s on 16 vCPUs (AMD EPYC).", "Together these used 47 vCPU-minutes.", "Of these, the runs added for a study of the band edges with spin–orbit coupling (methods run: r²SCAN, r²SCAN+SOC) used 30 vCPU-minutes.", "A calculation may also rest on runs that weren't added for it."]}}